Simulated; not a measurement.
{"formula": "AlF3", "space_group": "R-3c", "property": "Bader charges", "method": {"name": "r²SCAN, with Bader's analysis of the density", "program": "our DFT code", "known_error": "In our tests on over 100 crystals, our DFT code's and VASP's mean charges of an element differed by 0.01 e in the median, and by about 0.3 e at most, in perchlorates, where our DFT code's match a calculation with all the electrons."}, "notes": ["A Bader charge is not an oxidation state: in a salt it's usually smaller, and in an alloy it also counts how the atoms share the space.", "Our own script averages the atoms' charges, and gives any maximum of the density on a bond between two like atoms of a non-metal or metalloid to those atoms.", "The remaining notes are on the crystal's structure and ground state.", "The gap of a halide in r²SCAN is typically 25 to 35% too narrow, by our tests."], "values": {"mean_charges_e": {"Al": 2.66, "F": -0.89}, "mean_basin_volumes_Å3": {"Al": 3.0, "F": 13.3}}, "structure": {"cell": {"a": 4.883, "c": 12.482}, "sites": [["Al", "6b", 0, 0, 0], ["F", "18e", 0.4134, 0, 0.25]], "relaxed_in": "r²SCAN", "starting_structure": "a measured one from the Crystallography Open Database"}, "ground_state": {"method": "r²SCAN", "program": "our DFT code", "energy_above_hull_meV_per_atom": 0, "magnetic_order": "none"}, "run_times": {"this_property": ["Our DFT code, r²SCAN single point with Bader charges (8 atoms, 432 k-points): 4 s on 4 vCPUs (AMD EPYC)."]}}